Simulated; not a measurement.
{"material": "amorphous Nb₇₈Ta₁₅Ti₇ oxide", "nominal_atomic_percent": {"Nb": 22.51, "O": 71.14, "Ta": 4.33, "Ti": 2.02}, "how_its_cells_were_made": "The learned potential PET-MAD-S 1.6 cooled 6 melts of about 98 atoms (starting temperature 3200 to 3800 K) at 70 to 84 K/ps, with its pressure corrected to DFT's, to 45% of their starting temperature, and then to 300 K in a few ps. VASP, in r²SCAN+rVV10 without spin, then relaxed each glass's atoms and volume at 0 K. Springs kept the hot anions from pairing. So fast a quench leaves more disorder than a real glass has, and the composition may really crystallise or unmix.", "cell": "Number 4 of 6. One cell's values scatter about the glass's.", "atoms_in_the_cell": {"Nb": 22, "O": 69, "Ta": 4, "Ti": 2}, "structure": {"method": "A learned potential's quench, last relaxed in r²SCAN+rVV10 by our DFT code.", "cubic_cell_side_angstrom": 11.133, "positions_angstrom": {"Nb": [[1.06, 6.13, 2.84], [8.66, 8.49, 5.62], [10.97, 3.81, 0.31], [6.7, 6.44, 3.75], [3.89, 5.14, 7.97], [3.95, 10.61, 0.15], [9.48, 6.07, 9.67], [5.57, 2.3, 1.66], [5.06, 10.0, 3.93], [9.69, 2.73, 6.36], [2.12, 8.0, 7.12], [8.46, 3.72, 2.35], [0.8, 3.11, 8.47], [11.01, 0.44, 0.33], [4.8, 11.06, 7.51], [5.57, 7.86, 6.39], [3.63, 4.22, 4.26], [0.48, 2.06, 3.55], [6.21, 8.37, 0.92], [7.82, 0.78, 4.2], [7.47, 0.62, 10.32], [9.57, 8.58, 2.27]], "O": [[9.83, 9.14, 7.12], [1.47, 1.29, 8.07], [3.59, 4.45, 6.12], [10.67, 7.63, 10.02], [6.22, 7.67, 10.29], [2.95, 10.14, 7.46], [8.47, 7.79, 9.13], [6.91, 1.05, 0.92], [5.37, 6.19, 7.11], [9.21, 0.73, 3.11], [3.85, 0.1, 9.42], [7.79, 5.11, 9.78], [1.08, 6.63, 6.63], [5.89, 0.58, 3.82], [4.89, 2.87, 0.11], [1.02, 4.75, 1.47], [10.1, 3.33, 3.22], [7.99, 10.18, 4.96], [10.9, 1.74, 5.29], [8.13, 8.62, 0.95], [4.56, 1.52, 6.93], [5.51, 8.08, 4.36], [5.16, 8.78, 8.15], [1.11, 0.29, 3.46], [8.14, 1.76, 5.78], [2.48, 3.9, 8.57], [0.5, 2.28, 10.32], [1.07, 9.03, 8.51], [5.27, 10.05, 5.89], [7.3, 6.96, 5.56], [11.08, 4.54, 9.6], [1.98, 3.07, 3.98], [9.85, 5.44, 0.3], [6.01, 6.86, 1.98], [2.92, 5.62, 3.33], [7.25, 2.59, 3.18], [4.33, 0.63, 1.5], [9.9, 5.92, 7.84], [11.05, 10.78, 9.59], [0.35, 3.9, 6.79], [5.1, 4.6, 9.26], [6.11, 10.18, 10.71], [10.55, 7.07, 2.1], [6.49, 11.06, 8.5], [9.29, 3.1, 0.73], [9.26, 0.78, 11.07], [10.48, 9.34, 3.81], [1.65, 7.97, 3.02], [3.05, 6.7, 8.43], [5.47, 5.2, 4.23], [6.01, 9.63, 2.35], [7.16, 2.32, 9.65], [9.93, 7.17, 5.36], [2.0, 10.85, 10.98], [0.38, 1.91, 1.54], [4.15, 8.88, 0.62], [8.51, 10.16, 9.5], [1.29, 9.21, 5.72], [9.95, 2.37, 8.12], [4.51, 3.03, 3.07], [9.18, 4.43, 5.78], [10.7, 10.0, 1.24], [8.23, 8.07, 3.54], [8.17, 5.43, 3.07], [3.63, 7.84, 6.07], [6.84, 3.91, 1.06], [7.31, 8.71, 7.1], [0.36, 5.45, 4.3], [3.26, 10.0, 3.68]], "Ta": [[1.88, 10.83, 8.91], [10.11, 9.1, 8.96], [1.28, 9.57, 3.96], [6.86, 8.98, 9.04]], "Ti": [[6.5, 3.93, 10.3], [10.57, 5.65, 6.16]]}}, "density": {"method": "The volume that VASP's r²SCAN+rVV10 gave after the learned potential's quench.", "known_error": "It was 4% from the measured density (root mean square) in 45 oxide glasses and dense films.", "g_per_cm3": 4.77}, "thermal_conductivity": {"method": "Calculated by the harmonic theory of Allen and Feldman, in r²SCAN+rVV10 without spin, by our plane-wave PAW DFT code. That relaxed the cell's atoms again at its volume, to 0.003 eV/Å, and found its force constants by perturbation theory, at 500 eV and Γ. They were interpolated to 4×4×4 wavevectors, with the long-ranged forces of the Born charges. A mode's diffusivity sums its couplings to the others by the heat flux, and we gave that sum's delta function a Gaussian's standard deviation of 1.1 meV, which is four spacings of the lower half of the modes. The modes have Bose–Einstein statistics, and the structure is frozen at every temperature. Anharmonicity, the long free paths of sound waves, any electrons' heat and a film's interfaces are left out.", "known_error": "It usually reads low, and it failed its check on films. For about 55 bulk oxide glasses at room temperature, it gave a median 0.8 of the measured value, and 0.65 to 1.1 for eight in ten. About a quarter of those were measured as diffusivities, which we multiplied by our own heat capacities. For 19 oxide and nitride films the median was 0.8 too, but that range was 0.5 to 1.6, and it predicted the changes between one laboratory's films no better than assuming none. In–Zn and In–Ga–Zn oxides read 0.45 to 0.75, and no oxide of Hf or Zr could be checked. Other temperatures are nearly unchecked, and the cold values can be much lower still, as Si₃N₄'s was at 100 K.", "cautions": ["Some of these results are doubtful; see the notes after them."], "at_300_k_w_per_m_k": 0.748, "along_x_y_and_z_at_300_k_w_per_m_k": [0.789, 0.75, 0.704], "by_temperature_w_per_m_k": {"100 K": 0.389, "150 K": 0.529, "200 K": 0.627, "250 K": 0.697, "300 K": 0.748, "400 K": 0.814, "500 K": 0.853, "600 K": 0.877}, "notes_on_the_results": {"cautions": ["In this cell, some interpolated modes away from Γ are imaginary, and are left out."]}}, "dielectric_response": {"method": "Perturbation theory in r²SCAN+rVV10 by our DFT code, on a shifted 2×2×2 mesh, with the ions' part from the harmonic modes at Γ. One soft mode can dominate that part in a cell.", "known_error": "These weren't themselves checked against measurements. In 356 oxide cells both constants were a median 2% above those of a method in VASP, whose static constant erred by about 25% against measured oxides. That one was 1.6 to 1.8 times too high for five of nine films with much La or Zr, and only 0.4 to 0.6 of the four highest measured constants, those of Nb₂O₅, SrTa₂O₆, LaLuO₃ and a bismuth borate.", "electronic_dielectric_constant": 4.6, "static_dielectric_constant": 23.7, "mean_born_charges_e": {"Nb": 6.28, "O": -2.52, "Ta": 5.99, "Ti": 6.09}}, "run_times": ["r²SCAN+rVV10 relaxation, perturbation theory with a field and Allen–Feldman sums in our DFT code (97 atoms): 532 s on 16 vCPUs (AMD EPYC)."]}